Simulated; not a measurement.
{"film": "amorphous In–Ga–Zn oxide (In:Ga:Zn = 4:2:3)", "defect": "one added H", "method": "Plane-wave PAW DFT in VASP 6.6.1, with the potentials In_d, Ga_d_GW, Zn, O and H, at 450 eV, in a periodic amorphous cell of about 72 metal atoms, made self-consistent at the one k-point (¼, ¼, ¼). Each run begins with a rough one in PBEsol, which in a charged cell gives a BRMIX warning, as it starts from neutral atoms. Every run is a single point at a structure that r²SCAN relaxed in our DFT code, in a cell that a learned potential had quenched. A defect's structure is a minimum from a search about one site. It needn't be the lowest there, nor its charge the stable one. The cell has one defect for about 100 O, and a uniform background cancels any charge. Its O are matched to the perfect film's by the least movement, which also names any vacant site, and a distance from the defect is from the nearest of that site and its H. r²SCAN and LAK are meta-GGAs, and HSE06 is a screened hybrid. A quadrupole coupling, as NMR sees it, is C_Q = eQV_zz/h, where V_zz is the largest principal value in size of the electric field gradient at the nucleus, with the atoms at rest and no spin. η is that tensor's asymmetry, from 0 to 1, and near 1 the sign of C_Q means little. Q is 2.85783 for ²H, −25.58 for ¹⁷O, 772 for ¹¹⁵In, 107 for ⁷¹Ga and 122 for ⁶⁷Zn, in mb (Pyykkö, Mol. Phys. 116, 1328, 2018), the last good to 8%. The cores are frozen, so their polarisation is left out. The atoms described are any H, any hydroxyl's O, the nearest metal to any H on metal and, where electrons are trapped, the nearby metal or pair of metals whose spheres gain most s electrons in r²SCAN. Beside an H, those must also match the metals that hold the electrons in our DFT code. If that leaves no O or no metal, the most changed one is added, which is that within 4 Å whose 1s level the defect moves most, up or down. In, Ga and Zn count as bonded to O within 2.65, 2.35 and 2.5 Å, and to H within 2.45, 2.2 and 2.25, and H to O within 1.3.", "film's_making": "The film is modelled by 6 cubic, periodic and stoichiometric cells of 168 atoms, with no surface and no hydrogen of their own. A learned potential cooled each from a melt, at 10 K/ps from 1,900 to 700 K, at no pressure. 2 more of this film's cells were dropped for beginning to crystallise. r²SCAN relaxed the cells to zero pressure, though a cube keeps a shear stress of about 1 GPa, and aged them: it put a vacancy (neutral, and +2) or a proton at each O, or a hydride beside each metal atom, relaxed, undid that and relaxed again, and kept any form that was over 0.04 eV lower with no O–O or metal–metal bond. A wider search can still find lower ones. A sputtered or ALD film isn't made so, and its structure may differ.", "known_errors": "Against PySCF's r²SCAN with all electrons in 11 small molecules, the gradients at In, Ga and Zn were on average 10 to 12% too small with the usual potentials, and 2 to 4% with semicore ones, which free the next s and p shells. With either they were about 4% too small at O, and 3% too large at H. In four cells of amorphous InGaZnO₄, semicore potentials raised In's by 10%, Ga's by 9% and Zn's by 4%. No value here is corrected for that. In five defects' cells with the usual potentials, a cutoff of 600 eV or four k-points moved an element's in r²SCAN by under 1% on average. No larger cell was tried, and no second code has repeated a film.", "lab_check": "Against seven measured couplings of Zn, Ga and O in crystalline oxides and hydroxides, r²SCAN's median miss was 20%, which misses our bar of 15%, LAK's 20% and HSE06's 18%. r²SCAN's were 20 to 26% too small at three Ga, 43% at the one Zn, and up to 17% too large at three O. With semicore potentials, which we tried afterwards, its median miss was 18%. We found none at In or H, or in a film.", "series": "Quadrupole couplings: added H atoms in amorphous In–Ga–Zn oxide (In:Ga:Zn = 4:2:3)", "cell": {"name": "cell 5, site 151", "atoms_with_no_defect": "In32 Ga16 Zn24 O96", "side_Å": 12.91, "film's_density_g/cm³": 6.04}, "charge": "−1", "hydrogen_is": "a hydroxyl", "atoms_within_4_Å_of_the_defect_or_described_below,_by_their_numbers_in_this_cell,_xyz_in_Å": "H 168: 0.00 0.00 0.00; O 161: 0.57 0.50 0.60; O 144: -1.13 -1.17 -1.14; Zn 48: -1.11 -0.31 2.07; Zn 58: 1.26 1.93 -0.66; O 119: -0.20 1.50 -1.86; O 109: -2.24 0.58 0.79; Ga 41: -0.22 -0.20 -2.46; Zn 59: 2.32 -0.02 1.23; Ga 43: -2.72 -0.32 -0.69; In 24: -0.55 -2.82 0.08; O 151: -1.68 -2.16 1.75; O 116: 1.38 -1.02 -2.81; O 164: 2.51 1.94 1.49; O 148: 3.43 -0.76 -0.40; O 106: 0.02 -0.32 3.67; In 31: 1.28 -2.64 2.31; In 18: 2.52 -2.36 -1.58; Zn 64: -1.52 2.85 -2.23; O 101: 0.71 -3.63 -1.43; O 110: 2.85 2.01 -1.91", "about_this_form": ["In r²SCAN this form's highest filled level lies over the conduction edge or within 0.3 eV of it, so in a larger cell the band may take its electrons.", "Its H is bonded as at charge +1, and metals nearby trap the two further electrons. Except in Ga-rich films with no In, such forms nearly always lie over their site's form at +1 in HSE06, even with the Fermi level at the conduction edge."], "nuclei": [{"nucleus": "²H of atom 168", "is": "a hydroxyl's H", "neighbours_(and_how_many_O_each_metal_has)": "nearest O at 0.971 and 1.99 Å; its O has Zn at 1.93 Å (4 O), Zn at 2.02 Å (5 O), Zn at 2.38 Å (5 O)", "C_Q_MHz": {"r²SCAN": 0.271, "LAK": 0.271, "HSE06": 0.273}, "η": {"r²SCAN": 0.07, "LAK": 0.07, "HSE06": 0.07}}, {"nucleus": "¹⁷O of atom 161", "is": "a hydroxyl's O", "neighbours_(and_how_many_O_each_metal_has)": "Zn at 1.93 Å (4 O), Zn at 2.02 Å (5 O), Zn at 2.38 Å (5 O); H at 0.971 Å", "from_the_defect_Å": 0.97, "in_the_perfect_film": "Zn at 1.94 Å (4 O), Zn at 2.06 Å (4 O), In at 2.15 Å (5 O), In at 2.21 Å (5 O)", "moved_from_there_Å": 1.97, "in_the_perfect_film_in_r²SCAN": {"C_Q_MHz": -2.59, "η": 0.59}, "C_Q_MHz": {"r²SCAN": -5.7, "LAK": -5.96, "HSE06": -5.82}, "η": {"r²SCAN": 0.45, "LAK": 0.38, "HSE06": 0.46}}, {"nucleus": "¹¹⁵In of atom 31", "is": "a metal with a share of the trapped electrons", "neighbours": "O at 2.17, 2.21 and 2.27 Å; nearest metal In at 2.89 Å", "from_the_defect_Å": 3.73, "in_the_perfect_film": "O at 2.12, 2.14, 2.15, 2.16 and 2.36 Å; nearest metal Zn at 2.98 Å", "moved_from_there_Å": 0.43, "s_electrons_gained_in_r²SCAN": 0.18, "in_the_perfect_film_in_r²SCAN": {"C_Q_MHz": 268, "η": 0.55}, "C_Q_MHz": {"r²SCAN": 308, "LAK": 310, "HSE06": 321}, "η": {"r²SCAN": 0.57, "LAK": 0.63, "HSE06": 0.6}}, {"nucleus": "¹¹⁵In of atom 24", "is": "a metal with a share of the trapped electrons", "neighbours": "O at 2.12, 2.13, 2.13 and 2.14 Å; nearest metal In at 2.89 Å", "from_the_defect_Å": 2.88, "in_the_perfect_film": "O at 2.08, 2.09, 2.10, 2.14 and 2.21 Å; nearest metal Zn at 2.98 Å", "moved_from_there_Å": 0.11, "s_electrons_gained_in_r²SCAN": 0.06, "in_the_perfect_film_in_r²SCAN": {"C_Q_MHz": -204, "η": 0.76}, "C_Q_MHz": {"r²SCAN": 217, "LAK": 223, "HSE06": 234}, "η": {"r²SCAN": 0.57, "LAK": 0.45, "HSE06": 0.53}}], "other_atoms_within_4_Å": {"columns": "the atom (and its neighbours), its distance from the defect in Å, C_Q in MHz in the perfect film in r²SCAN, the same here in r²SCAN, LAK and HSE06, and η here in r²SCAN", "rows": ["O 144 (InGa2) 1.99 4.92 4.73 4.39 4.94 0.09", "Zn 48 (5 O, was 4 O) 2.36 20.8 32.0 32.6 32.7 0.91", "Zn 58 (5 O, was 4 O) 2.40 -21.1 20.2 20.5 20.5 0.78", "O 119 (GaZn2) 2.40 6.16 5.84 5.51 5.99 0.42", "O 109 (GaZn2) 2.44 4.57 -4.40 -4.22 -4.56 0.95", "Ga 41 (4 O) 2.48 13.0 -14.7 -14.8 -15.4 0.38", "Zn 59 (4 O) 2.63 -11.4 -25.6 -25.9 -26.9 0.39", "Ga 43 (4 O) 2.82 -19.5 -17.7 -17.7 -18.5 0.53", "O 151 (In2Zn) 3.25 3.74 4.03 3.64 4.13 0.69", "O 116 (In2Ga) 3.29 3.78 3.97 3.73 4.17 0.41", "O 164 (GaZn3) 3.51 4.35 3.76 3.45 3.95 0.67", "O 148 (In3Zn) 3.54 -1.05 -1.20 -1.08 -1.34 0.24", "O 106 (GaZn2) 3.69 4.23 3.96 3.68 4.10 0.34", "In 18 (5 O) 3.80 -105 86 85 91 0.65", "Zn 64 (4 O) 3.92 19.0 19.8 20.3 20.1 0.50", "O 101 (In4) 3.96 2.54 2.84 2.59 2.91 0.57", "O 110 (InGaZn2) 3.97 -2.82 -2.57 -2.52 -2.63 0.09"]}, "run_times": ["r²SCAN ground state, with core levels and field gradients, in VASP, 2 runs (168 to 169 atoms): 642 to 657 s each on 16 vCPUs (AMD EPYC, Intel Xeon).", "LAK ground state, with core levels and field gradients, in VASP (169 atoms): 661 s on 16 vCPUs (Intel Xeon).", "HSE06 ground state, with core levels and field gradients, in VASP (169 atoms): 2,994 s on 16 vCPUs (Intel Xeon)."]}